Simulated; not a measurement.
{"formula": "TlZrS2F", "space_group": "P2_1/m", "property": "spin–orbit splittings at the band edges", "method": {"name": "r²SCAN with spin–orbit coupling", "program": "dft", "known_error": "In our tests on 11 semiconductors with no atom heavier than tellurium, r²SCAN's split-off energies were typically 5% under the measured ones (in Carrier and Wei, arXiv:cond-mat/0403409), while its gaps are usually too narrow, and its spin splittings have had only one test against measurement (Sakano et al., arXiv:1205.3005)."}, "notes": ["The bands, and so the gap, were made self-consistent with spin–orbit coupling, with no atom moved.", "The crystal has an inversion, which with time reversal keeps every level twofold, so no band's spins are split.", "Coordinates of k are in the reciprocal axes of the conventional cell.", "The remaining notes are on the crystal's structure and ground state.", "The gap in r²SCAN is typically 20 to 30% too narrow, by our tests."], "structure": {"cell": {"a": 7.87, "b": 3.725, "c": 8.613, "beta": 108.28}, "sites": [["Tl", "2e", 0.2193, 0.25, 0.3027], ["Zr", "2e", 0.3287, 0.25, 0.82], ["S", "2e", 0.6471, 0.25, 0.3704], ["S", "2e", 0.6765, 0.25, 0.9672], ["F", "2e", 0.0637, 0.25, 0.7524]], "relaxed_in": "r²SCAN", "starting_structure": "a calculated one from the Alexandria database"}, "values": {"r²SCAN_gap_without_the_coupling_eV": 1.45, "r²SCAN_gap_with_the_coupling_eV": 1.44, "valence_top_at": "zone-boundary point k = (0.5, 0, −0.5)", "conduction_bottom_at": "zone-boundary point k = (0.5, 0, −0.5)", "valence_spin_splitting_meV": 0, "valence_spin_splitting_coefficient_α_eV_Å": 0, "conduction_spin_splitting_meV": 0, "conduction_spin_splitting_coefficient_α_eV_Å": 0}, "ground_state": {"method": "r²SCAN", "program": "dft", "energy_above_hull_meV_per_atom": 20, "magnetic_order": "none"}, "notes_on_the_results": {"notes": ["Without the coupling, neither edge is a threefold level that lies clear of the other bands, so no split-off energy is given."]}, "run_times": {"this_property": ["r²SCAN+SOC single point with band energies (10 atoms, 36 k-points, with a search for the band edges over many further k-points): 5 s on 16 vCPUs (AMD EPYC)."]}}